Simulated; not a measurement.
{"material": "amorphous SiO₂/largely crystalline HfO₂ with an oxide layer of 75% Yb and 25% Mg", "family": "dipole layers between amorphous silica and largely crystalline hafnia", "design": {"dopant": "Mg", "codopant": "Yb", "share": 75}, "added_cations_1e14_per_cm2": {"Mg": 1.81, "Yb": 5.44}, "method": "Learned potentials made this structure. NEP89 quenched the two films, and PET-MAD relaxed them, and then, with every mass set to 25 u, melted the middle of the stack at 5000 K, held it at 3200 K for 4.5 ps, cooled it to 1400 K in 9 ps and then to 100 K, and relaxed it. r²SCAN in VASP at 420 eV (PAW, Γ point, dipole correction) then relaxed it for up to 12 steps, towards 0.12 eV/Å. Atoms tagged 0 stayed where the potentials put them, and those tagged 2 moved as one body. A threshold shift is the vacuum step of a blank, which is the same stack with a layer of HfO₂, less this stack's. The learned potential is poor for open 4f shells, so it melted Lu in place of Yb, and only the DFT relaxation tells the two apart. There Yb is trivalent, with its 4f electrons held in the core, so their levels are left out of the gap. Our DFT code has no PAW file of Eu, Gd or Yb with 4f in the core, so VASP calculated these cells. The undoped ones are our DFT code's.", "check_against_measurements": "This method missed its check: for six elements, differences between mean shifts were 0.32 V off, where 0.25 was allowed and predicting no change gives 0.44. That supports a large change's direction, and not its size. The other quantities are unchecked. No measured shift was compared for Yb.", "limits": "There is no silicon channel, gate metal or fixed charge, and the layer was put at the interface by hand. The potentials have no explicit long-range electrostatics. PET-MAD's energies favour large dipoles more than r²SCAN's do, so it probably exaggerates differences between layers. The slab's free faces can set its gap. The melt's height is fixed by an assumed volume for each oxide, which the added thickness mostly repeats.", "note": "This is one small glass. Its step scatters from glass to glass by 0.6 to 1.2 V, depending on the layer, so only the mean of many is a prediction. A state's shares are of its weight inside VASP's PAW spheres, and another division would give other shares.", "zero_of_the_shifts": "The blank only adds HfO₂ to HfO₂, which should shift nothing, yet its vacuum step lies 0.26 ± 0.05 V from that of the stack with no layer, for an unknown cause. So the zero of these shifts is unsure by about that much, and those from the blank were mostly more negative than the measured ones.", "threshold_shift_of_all_cells_V": {"mean": -0.277, "standard_error": 0.067, "cells": 126, "mean_from_the_stack_with_no_layer": -0.003}, "r2SCAN": {"vacuum_step_hafnia_less_silica_eV": -1.367, "slab_gap_eV": 3.647, "highest_filled_state_shares": {"O": 0.87, "Si": 0.0, "Hf": 0.11, "Mg": 0.0, "Yb": 0.01}, "lowest_empty_state_shares": {"O": 0.2, "Si": 0.0, "Hf": 0.8, "Mg": 0.0, "Yb": 0.0}, "threshold_shift_V": -0.308, "largest_force_left_eV_per_angstrom": 0.261, "dopants": {"Mg": {"effective_coordination_number": 4.24, "oxygen_bond_angstrom": 2.055, "share_of_its_oxygens_on_Si": 0.75, "share_of_its_oxygens_on_Hf": 0.38}, "Yb": {"effective_coordination_number": 5.37, "oxygen_bond_angstrom": 2.219, "share_of_its_oxygens_on_Si": 0.29, "share_of_its_oxygens_on_Hf": 0.75}}, "Si_O_Si_bridges": 43, "oxygens_on_one_Si": 10, "O_O_bonds": 0}, "structure_from_the_learned_potentials": {"cell_angstrom": [10.5, 10.5, 29.0], "elements": "O O O Si O O O Si Si Si O O O O Si O O O O O O O O O O Si Si O O O Si Si O Si O O Si O O O Si Si Si O Si O O Si O O O O O O O O Si O Si O O Si Si O Si O Si Si O Si O O O Hf O O Hf O O Hf O O O Hf O O Hf Hf Hf O O Hf Hf O O O Hf Hf O O O O O O O Hf O Hf Hf Hf O O O O O O O Hf O O Hf O O Hf O Hf O O O Hf Hf O Hf O O O O O O O O Hf Hf O O O O Mg O Yb O O Mg O O O O O Yb Yb Yb Yb Yb", "tags": "1001110110101101100000101001101011100010000010100111001000101100001101112212211111121222211122112122221221111212122211112211211111112121122221211111111111111111111", "positions_angstrom": [[5.943, 7.686, 10.634], [8.244, 7.063, 5.296], [1.873, 1.411, 7.115], [4.216, 4.754, 11.904], [3.326, 5.941, 12.496], [2.285, 6.406, 10.329], [1.326, 9.439, 7.384], [7.701, 8.045, 13.412], [9.723, 2.588, 9.722], [7.905, 9.722, 8.591], [6.774, 7.537, 17.667], [9.821, 8.393, 6.574], [9.236, 8.164, 14.008], [1.209, 2.564, 13.163], [4.308, 3.884, 6.504], [2.616, 0.813, 11.763], [5.946, 2.896, 10.172], [9.495, 9.501, 8.921], [7.973, 9.884, 5.38], [5.726, 4.216, 5.781], [7.394, 2.097, 5.648], [3.8, 10.243, 7.609], [0.264, 0.088, 12.491], [7.485, 3.846, 7.697], [7.485, 5.836, 9.64], [7.238, 3.66, 6.085], [0.405, 1.994, 6.864], [0.356, 2.28, 10.845], [7.672, 6.714, 12.377], [1.698, 5.361, 7.851], [7.596, 1.535, 13.874], [2.68, 9.256, 8.232], [3.649, 4.027, 10.583], [3.146, 9.871, 11.229], [7.873, 3.737, 12.004], [7.784, 0.582, 7.71], [1.443, 4.853, 6.32], [3.001, 4.612, 5.81], [4.551, 3.724, 13.092], [8.394, 4.509, 5.306], [8.338, 4.94, 8.555], [3.43, 1.327, 7.505], [1.965, 6.646, 8.79], [0.536, 7.417, 8.847], [6.194, 9.228, 11.088], [4.382, 4.26, 8.108], [9.411, 4.18, 9.534], [0.031, 8.687, 7.977], [7.431, 8.528, 7.553], [2.478, 9.702, 9.763], [1.306, 9.666, 15.526], [7.159, 9.198, 12.387], [0.649, 3.451, 6.228], [0.347, 5.81, 5.517], [6.99, 9.915, 9.873], [4.195, 2.248, 6.417], [9.213, 5.822, 5.832], [9.158, 5.789, 7.459], [6.804, 6.377, 11.011], [9.852, 1.128, 5.984], [0.719, 6.975, 16.213], [1.09, 1.373, 12.056], [8.248, 0.815, 6.157], [3.086, 7.684, 8.171], [8.273, 8.459, 6.137], [10.147, 2.132, 8.26], [2.243, 6.97, 11.856], [4.517, 3.267, 9.443], [3.798, 1.894, 8.977], [7.208, 2.508, 11.17], [2.722, 8.512, 12.016], [4.768, 9.951, 11.262], [9.01, 1.05, 21.428], [5.087, 9.886, 22.129], [4.683, 6.136, 19.823], [3.813, 2.744, 23.327], [5.286, 6.207, 21.816], [5.024, 9.003, 16.727], [9.329, 7.924, 20.939], [0.665, 9.047, 17.307], [9.186, 1.844, 13.843], [5.694, 2.668, 19.649], [0.458, 2.183, 19.808], [2.706, 7.769, 23.073], [3.736, 1.589, 15.594], [0.918, 4.42, 21.634], [5.18, 2.674, 21.786], [7.64, 1.007, 22.965], [0.249, 6.416, 21.616], [6.698, 4.054, 17.518], [6.563, 5.489, 15.092], [2.673, 5.833, 16.05], [2.466, 4.422, 22.936], [3.267, 9.724, 23.522], [8.727, 3.803, 21.123], [7.004, 7.002, 20.768], [10.348, 2.618, 21.893], [7.857, 4.233, 15.882], [5.886, 8.155, 22.618], [6.735, 5.994, 23.314], [3.673, 4.327, 21.291], [6.201, 4.392, 21.409], [6.758, 8.091, 14.738], [8.6, 9.528, 22.927], [1.012, 8.364, 22.164], [0.04, 6.318, 14.324], [8.169, 2.157, 18.958], [7.415, 3.922, 19.447], [5.49, 7.036, 15.981], [7.861, 7.628, 22.488], [4.042, 6.339, 17.541], [9.009, 2.677, 23.446], [9.498, 10.397, 16.796], [1.335, 2.752, 23.498], [1.437, 6.178, 23.377], [0.99, 0.761, 21.958], [1.347, 0.804, 17.738], [3.022, 5.155, 19.321], [4.06, 0.741, 18.408], [9.534, 4.504, 16.881], [10.098, 9.857, 21.365], [3.74, 7.797, 21.415], [1.226, 6.216, 19.805], [2.369, 1.479, 19.283], [6.024, 0.064, 23.704], [9.719, 0.957, 18.551], [7.919, 9.91, 18.904], [0.093, 9.894, 19.454], [3.806, 7.107, 15.02], [10.441, 5.826, 18.004], [6.26, 0.695, 19.191], [1.742, 5.007, 17.701], [7.772, 4.32, 22.812], [6.963, 2.82, 14.701], [6.304, 0.945, 21.4], [8.668, 5.645, 19.144], [9.184, 4.907, 14.206], [6.534, 2.759, 23.294], [9.165, 6.053, 22.824], [3.69, 0.947, 21.451], [3.891, 6.035, 23.335], [8.028, 7.694, 19.159], [2.566, 1.143, 23.097], [6.341, 1.024, 17.223], [1.531, 4.972, 14.597], [6.836, 1.472, 12.399], [3.175, 3.189, 18.794], [9.77, 3.448, 12.964], [5.726, 5.321, 11.614], [2.949, 3.101, 14.354], [2.476, 8.764, 18.028], [7.628, 0.127, 14.649], [6.502, 4.407, 13.351], [8.361, 1.867, 10.22], [0.823, 6.769, 12.574], [3.831, 4.207, 15.944], [5.458, 9.527, 20.05], [9.728, 7.747, 18.038], [4.377, 8.109, 18.846], [10.014, 10.3, 14.392], [7.174, 9.73, 16.503], [3.296, 10.256, 16.468], [4.79, 2.684, 17.178]]}, "structure_after_r2SCAN": {"cell_angstrom": [10.5, 10.5, 29.0], "elements": "O O O Si O O O Si Si Si O O O O Si O O O O O O O O O O Si Si O O O Si Si O Si O O Si O O O Si Si Si O Si O O Si O O O O O O O O Si O Si O O Si Si O Si O Si Si O Si O O O Hf O O Hf O O Hf O O O Hf O O Hf Hf Hf O O Hf Hf O O O Hf Hf O O O O O O O Hf O Hf Hf Hf O O O O O O O Hf O O Hf O O Hf O Hf O O O Hf Hf O Hf O O O O O O O O Hf Hf O O O O Mg O Yb O O Mg O O O O O Yb Yb Yb Yb Yb", "tags": "1001110110101101100000101001101011100010000010100111001000101100001101112212211111121222211122112122221221111212122211112211211111112121122221211111111111111111111", "positions_angstrom": [[5.835, 7.694, 10.507], [8.244, 7.063, 5.296], [1.873, 1.411, 7.115], [4.074, 4.719, 11.857], [3.133, 5.835, 12.51], [2.244, 6.399, 10.333], [1.326, 9.439, 7.384], [7.4, 7.992, 13.391], [9.704, 2.584, 9.716], [7.905, 9.722, 8.591], [6.4, 7.164, 17.49], [9.821, 8.393, 6.574], [8.916, 8.113, 14.03], [1.01, 2.416, 13.175], [4.308, 3.884, 6.504], [2.463, 0.704, 11.861], [5.914, 2.931, 10.162], [9.495, 9.501, 8.921], [7.973, 9.884, 5.38], [5.726, 4.216, 5.781], [7.394, 2.097, 5.648], [3.8, 10.243, 7.609], [0.015, 0.016, 12.454], [7.485, 3.846, 7.697], [7.443, 5.826, 9.614], [7.238, 3.66, 6.085], [0.405, 1.994, 6.864], [0.365, 2.16, 10.758], [7.431, 6.667, 12.362], [1.698, 5.361, 7.851], [7.396, 1.5, 13.857], [2.68, 9.256, 8.232], [3.525, 3.98, 10.536], [3.053, 9.821, 11.238], [7.807, 3.735, 12.029], [7.784, 0.582, 7.71], [1.443, 4.853, 6.32], [3.001, 4.612, 5.81], [4.476, 3.668, 13.002], [8.394, 4.509, 5.306], [8.338, 4.94, 8.555], [3.43, 1.327, 7.505], [1.965, 6.646, 8.79], [0.536, 7.417, 8.847], [6.083, 9.225, 11.007], [4.382, 4.26, 8.108], [9.408, 4.183, 9.538], [0.031, 8.687, 7.977], [7.431, 8.528, 7.553], [2.412, 9.695, 9.759], [0.96, 9.491, 15.475], [6.977, 9.159, 12.348], [0.649, 3.451, 6.228], [0.347, 5.81, 5.517], [6.961, 9.914, 9.853], [4.195, 2.248, 6.417], [9.213, 5.822, 5.832], [9.158, 5.789, 7.459], [6.656, 6.371, 10.922], [9.852, 1.128, 5.984], [0.375, 6.8, 16.125], [0.906, 1.257, 12.03], [8.248, 0.815, 6.157], [3.086, 7.684, 8.171], [8.273, 8.459, 6.137], [10.147, 2.132, 8.26], [2.112, 6.933, 11.868], [4.486, 3.272, 9.439], [3.798, 1.894, 8.977], [7.173, 2.523, 11.157], [2.679, 8.451, 12.022], [4.668, 9.959, 11.198], [8.628, 0.93, 21.25], [4.705, 9.767, 21.951], [4.311, 6.008, 19.672], [3.431, 2.624, 23.149], [4.904, 6.087, 21.638], [4.664, 8.825, 16.698], [8.951, 7.818, 20.762], [0.241, 8.896, 17.247], [8.989, 1.822, 13.951], [5.406, 2.498, 19.483], [0.234, 2.129, 19.681], [2.324, 7.65, 22.895], [3.513, 1.381, 15.456], [0.536, 4.3, 21.456], [4.798, 2.554, 21.608], [7.258, 0.887, 22.787], [-0.133, 6.296, 21.438], [6.302, 3.935, 17.414], [6.195, 5.411, 15.015], [2.271, 5.565, 15.901], [2.084, 4.303, 22.758], [2.885, 9.605, 23.344], [8.353, 3.639, 20.966], [6.614, 6.883, 20.606], [9.966, 2.498, 21.715], [7.508, 4.172, 15.84], [5.503, 8.036, 22.44], [6.353, 5.875, 23.136], [3.29, 4.207, 21.113], [5.818, 4.273, 21.231], [6.37, 8.014, 14.65], [8.218, 9.408, 22.749], [0.63, 8.245, 21.986], [-0.261, 6.353, 14.236], [7.887, 1.959, 18.784], [7.102, 3.718, 19.275], [5.097, 6.915, 15.871], [7.479, 7.509, 22.31], [3.48, 6.188, 17.469], [8.627, 2.557, 23.268], [9.206, 10.31, 16.694], [0.953, 2.633, 23.321], [1.054, 6.058, 23.199], [0.608, 0.641, 21.78], [1.102, 0.815, 17.589], [2.658, 5.024, 19.118], [3.758, 0.606, 18.273], [9.131, 4.135, 16.972], [9.715, 9.737, 21.187], [3.358, 7.677, 21.237], [0.847, 6.083, 19.619], [2.158, 1.394, 19.167], [5.642, -0.056, 23.526], [9.612, 1.074, 18.289], [7.308, 9.526, 18.639], [-0.412, 9.89, 19.24], [3.362, 6.947, 14.985], [10.074, 5.625, 17.906], [5.919, 0.495, 19.042], [1.321, 4.739, 17.541], [7.39, 4.201, 22.634], [6.706, 2.762, 14.664], [5.921, 0.826, 21.222], [8.35, 5.476, 19.076], [8.835, 4.967, 14.3], [6.152, 2.64, 23.117], [8.783, 5.933, 22.646], [3.308, 0.828, 21.273], [3.509, 5.915, 23.157], [7.618, 7.488, 18.978], [2.183, 1.023, 22.919], [6.015, 0.885, 17.085], [1.08, 4.84, 14.399], [6.748, 1.452, 12.337], [2.937, 3.075, 18.634], [9.762, 3.456, 13.299], [5.548, 5.33, 11.488], [2.875, 2.847, 14.156], [2.045, 8.744, 18.013], [7.387, 0.059, 14.571], [6.402, 4.463, 13.246], [8.328, 1.887, 10.209], [0.658, 6.823, 12.537], [3.486, 4.006, 15.782], [5.004, 9.413, 19.931], [9.347, 7.554, 17.888], [3.917, 7.974, 18.786], [9.725, 10.236, 14.36], [6.82, 9.601, 16.394], [2.941, 10.089, 16.364], [4.526, 2.526, 17.06]]}, "run_times": ["melt and quench of 2 cells with the learned potential PET-MAD, 64 runs (163 atoms): 2,110 to 5,695 s each on 4 vCPUs (AMD EPYC, Intel Xeon).", "r²SCAN relaxation in VASP, 128 runs (163 atoms): 940 to 15,876 s each on 16 vCPUs (AMD EPYC, Intel Xeon).", "HSE06 single point in VASP, 4 runs (163 atoms): 1,570 to 2,206 s each on 16 vCPUs (AMD EPYC)."]}